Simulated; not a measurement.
{"formula": "Na2LiMnAs2", "space_group": "Ibam", "property": "electric field gradients and quadrupole couplings", "method": {"name": "r²SCAN", "program": "dft", "known_error": "In our tests on 74 crystals, none a known magnet or with a U, 83 quadrupole couplings lay typically 10% from the measured ones, but small ones can be far off, and in four salts with nearly degenerate d orbitals Fe's Mössbauer splittings were mostly 1.6 to 3 times too large."}, "notes": ["The gradients are for atoms at rest. Vzz is the tensor's principal value of largest size. A coupling is the size of eQVzz/h, for the isotope's tabulated quadrupole moment Q (Stone, IAEA, INDC(NDS)-0833, 2021).", "The gradients are those of the magnetic state, whose order, uneven filling of the orbitals or slight distortion can give a site a gradient or an asymmetry that the structure's symmetry forbids. Where it makes a site's atoms differ, the largest is given. An NQR line leaves out the hyperfine field of that order, which would split it.", "The remaining notes are on the crystal's structure and ground state.", "A non-collinear magnetic order, of which none was calculated, may be lower.", "r²SCAN can give a metal moments that are too large, or that the real one lacks, and can choose the wrong order."], "caution": "Some of these results are doubtful; see the notes after them.", "structure": {"cell": {"a": 5.973, "b": 13.826, "c": 6.019}, "sites": [["Na", "8j", 0.2367, 0.1764, 0], ["Li", "4a", 0, 0, 0.25], ["Mn", "4b", 0.5, 0, 0.25], ["As", "8j", 0.2313, 0.3947, 0]], "relaxed_in": "r²SCAN", "starting_structure": "a calculated one from the Alexandria database"}, "values": {"sites": {"Na": {"Vzz_1e21_V_per_m2": -0.31, "asymmetry": 0.09, "isotope": "23Na", "quadrupole_coupling_size_MHz": 0.776, "highest_NQR_line_MHz": 0.389}, "Li": {"Vzz_1e21_V_per_m2": 0.05, "asymmetry": 0.68, "isotope": "7Li", "quadrupole_coupling_size_MHz": 0.049, "highest_NQR_line_MHz": 0.026}, "Mn": {"Vzz_1e21_V_per_m2": -1.23, "asymmetry": 0.3, "isotope": "55Mn", "quadrupole_coupling_size_MHz": 9.84, "highest_NQR_line_MHz": 2.9}, "As": {"Vzz_1e21_V_per_m2": -4.09, "asymmetry": 0.66, "Vzz_axis": "at 82° to its shortest bond (to Mn)", "isotope": "75As", "quadrupole_coupling_size_MHz": 30.8, "highest_NQR_line_MHz": 16.5}}}, "ground_state": {"method": "r²SCAN", "program": "dft", "energy_above_hull_meV_per_atom": 24, "magnetic_order": "ferromagnetic"}, "notes_on_the_results": {"notes": ["By Löwdin's projections, As's p orbital along the axis of Vzz holds 1.58 electrons, and the two across it 1.46 each on average. These counts move charge from anions to cations, so they compare only between sites with like neighbours, and to about 0.03 electron. In our tests an imbalance of under 0.2 electron followed the gradient poorly.", "At Na, Li and Mn, a coarser mesh of k-points may change the gradient by up to a quarter, or by 0.04 × 10²¹ V/m² where it is small."]}, "run_times": {"this_property": ["r²SCAN single point with electric field gradients, 2 runs (12 atoms, spin-polarised): 29 s (432 k-points) and 71 s (864 k-points) on 16 vCPUs.", "r²SCAN single point (12 atoms, 432 k-points, spin-polarised): 38 s on 16 vCPUs (AMD EPYC).", "Together these used 37 vCPU-minutes."]}}